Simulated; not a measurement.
{"formula": "La3Mo2O10", "space_group": "P1", "property": "band gap", "method": {"name": "HSE06, without phonons or spin–orbit coupling", "program": "dft", "known_error": "In our one test on a magnet of a 4d or 5d metal HSE06's gap was about 2 eV wider than the measured one, and in 44 magnetic insulators of 3d metals it missed by 0.7 eV on average."}, "notes": ["The least direct gap is taken within one spin.", "HSE06's band edges were sought on its k-mesh, at points where the ground state's bands lie at or near their edges, and where its own levels pointed to a narrower gap. So a place that symmetry doesn't fix is usually taken from those bands, and is only rough.", "An atomic sphere holds only a third to three quarters of a 4d or 5d ion's spin.", "Coordinates of k are in the reciprocal axes of the conventional cell.", "The remaining notes are on the crystal's structure and ground state.", "The gap in r²SCAN+U may be too narrow, but a U on Mo or W can also open a gap in a crystal that is really a metal.", "r²SCAN+U can choose the wrong magnetic order, or give one to a crystal that really has none.", "A U can give moments to a compound with one d electron that really has none, as it does the metal SrVO₃, and VO₂, whose ions really pair."], "caution": "Some of these results are doubtful; see the notes after them.", "structure": {"cell": {"a": 5.535, "b": 6.474, "c": 7.045, "alpha": 83.44, "beta": 67.57, "gamma": 67.5}, "sites": [["La", "1a", 0, 0, 0], ["La", "1a", 0.2412, 0.4241, 0.2128], ["La", "1a", 0.6198, 0.216, 0.5926], ["Mo", "1a", 0.4391, 0.853, 0.3791], ["Mo", "1a", 0.8017, 0.5679, 0.8273], ["O", "1a", 0.1057, 0.378, 0.8891], ["O", "1a", 0.1176, 0.0571, 0.3198], ["O", "1a", 0.3618, 0.951, 0.6388], ["O", "1a", 0.3874, 0.5741, 0.4345], ["O", "1a", 0.4368, 0.7031, 0.0108], ["O", "1a", 0.5785, 0.1291, 0.2955], ["O", "1a", 0.666, 0.2957, 0.9007], ["O", "1a", 0.8085, 0.7143, 0.1947], ["O", "1a", 0.8523, 0.498, 0.5741], ["O", "1a", 0.8558, 0.8282, 0.7761]], "relaxed_in": "r²SCAN+U (U = 2.7 eV on Mo)", "starting_structure": "a calculated one from the Alexandria database"}, "values": {"band_gap_eV": 1.5, "gap_type": "between opposite spins", "valence_top_at": "near k = (0.34, 0.35, 0.24)", "conduction_bottom_at": "zone-boundary point k = (0.5, 0, 0)", "least_direct_gap_eV": 1.6, "least_direct_gap_at": "near k = (0.03, −0.33, 0.51)", "sizes_of_the_largest_moments_within_atomic_spheres_μB": {"Mo": 0.46}}, "ground_state": {"method": "r²SCAN+U", "program": "dft", "energy_above_hull_meV_per_atom": 47, "band_gap_eV": 1.18, "magnetic_order": "ferromagnetic", "kind_of_order_is_decided_in_this_method": false}, "notes_on_the_results": {"notes": ["The valence top is in the majority spin, and the conduction bottom in the other.", "HSE06 can hold up moments and open a false gap in a compound of a 4d or 5d metal that is really a metal, as many ruthenates and molybdates are.", "The remaining notes are on the crystal's structure and ground state.", "Learned potentials relaxed some other structures of this formula and put them higher, and DFT didn't calculate them, so one may still be lower.", "The magnetic order is undecided, since the lowest states are too close to rank with confidence.", "The gap depends on the order: in r²SCAN+U and on the same k-points, another state, with opposed spins and no net moment, has a gap that is 0.07 eV wider."]}, "run_times": {"this_property": ["HSE06 single point with band energies, 2 runs (15 atoms, 36 k-points, bands at 4 k-points, spin-polarised): 3.6 to 3.7 min each on 16 vCPUs (AMD EPYC).", "PBEsol+U single point, 2 runs (15 atoms, 12 k-points, spin-polarised): 15 to 18 s each on 4 vCPUs (AMD EPYC).", "PBEsol+U search for the lowest filling of the orbitals (15 atoms, 12 k-points, spin-polarised, light settings): 43 s on 4 vCPUs (AMD EPYC).", "Together these used 2.0 vCPU-hours."]}}